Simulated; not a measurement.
{"formula": "HfNiSi", "space_group": "Pnma", "property": "plasma frequency and Fermi velocity", "method": {"name": "r²SCAN", "program": "The DFT code and BoltzTraP2 26.3.1", "known_error": "In our tests on 28 metals, its plasma frequencies missed the measured ones by 13% in the median and were mostly too high, most of all in the magnets Fe and FeSn, at 1.7 and 2.6 times the measured."}, "notes": ["BoltzTraP2 interpolated the bands from 1365 irreducible k-points. The sums over the Fermi surface are at 300 K, without spin–orbit coupling. The plasma frequency is Drude's, unscreened. All electrons are taken to have one mean free path λ, which isn't calculated. Correlations that make electrons heavier are left out."], "caution": "Some of these results are doubtful; see the notes after them.", "values": {"plasma_frequency_eV": 1.11, "rms_fermi_velocity_1e5_m_per_s": 2.58, "resistivity_times_mean_free_path_1e-16_ohm_m2": 116, "lowest_plasma_frequency_eV": 1.02, "highest_plasma_frequency_eV": 1.22, "resistivity_times_mean_free_path_along_best_axis_1e-16_ohm_m2": 96.1, "resistivity_times_mean_free_path_along_worst_axis_1e-16_ohm_m2": 140}, "structure": {"cell": {"a": 6.393, "b": 3.771, "c": 7.18}, "sites": [["Hf", "4c", 0.0166, 0.25, 0.1856], ["Ni", "4c", 0.1399, 0.25, 0.5616], ["Si", "4c", 0.2725, 0.25, 0.8859]], "relaxed_in": "r²SCAN", "starting_structure": "a calculated one from the Materials Project"}, "ground_state": {"method": "r²SCAN", "program": "dft", "energy_above_hull_meV_per_atom": 0, "magnetic_order": "none"}, "notes_on_the_results": {"notes": ["The plasma frequency is 1.22 eV along b, 1.08 along c and 1.02 along a, with a root mean square of 1.11.", "The resistivity times λ is 96.1 × 10⁻¹⁶ Ω m² along b, 121 along c and 140 along a, with a harmonic mean of 116.", "In this method it has few carriers, whose number rests on a slight overlap of the bands, so these figures are only rough.", "The remaining notes are on the crystal's structure and ground state.", "Learned potentials relaxed some other structures of this formula and put them higher, and DFT didn't calculate them, so one may still be lower."]}, "run_times": {"this_property": ["r²SCAN single point with band energies, 8 runs (12 atoms, 270 k-points): from 11 s (bands at 320 k-points) to 26 s (bands at 682 k-points) on 16 vCPUs (AMD EPYC), summing to 2.4 min.", "BoltzTraP2, band interpolation and Boltzmann transport, 4 runs (12 atoms): from 3 s (8 bands, 90 irreducible k-points) to 14 s (8 bands, 1,365 irreducible k-points) on 4 vCPUs (AMD EPYC), summing to 27 s.", "Together these used 39 vCPU-minutes."]}}